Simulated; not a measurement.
{"series": "dissociative adsorption, as the reaction changes (crystal: Ge; face: (001)-2×1; cover of the other sites: none; strain: strained by −3.0% in its plane; at whichever two nearby dimer atoms give the lowest path (bare Ge and bare Ge))", "what_changes": "the reaction", "about": "These values are gathered from the members' own records, and the series may have further members that aren't given here. A pair of members is compared in the methods that have both. The methods disagree on it if two put it in opposite orders, each by more than any stated margin, and it's otherwise too close to tell if one is within that margin. Signs are counted likewise. A percentage is null where the mean size is within the margin. Agreement between methods doesn't show that they're right.", "quantities": [{"quantity": "the barrier from the lowest earlier minimum on the surface to the saddle, in eV", "methods_and_checks": ["Plane-wave PAW DFT on slabs in the DFT code, with no zero-point terms. A learned potential proposed the structures, r²SCAN+rVV10 converged them, and any other method is a single point on those. This sort of step missed our check against measurements. Against 3 measured activation energies of hydrides' and HCl's sticking on Si(001) and Ge(001), with zero-point terms added and the lowest of our mechanisms for each, r²SCAN+rVV10 was off by 0.33 eV on average (98% of their mean size), and too low in each. On the same structures the error was 0.26 eV (77%) in HSE06-D3(BJ), 0.21 eV (62%) in rev-vdW-DF2, 0.19 eV (57%) in RPBE. An apparent activation energy of sticking is only a rough measure of the saddle's energy from the gas. RPBE has no dispersion term, so can put a state that dispersion binds, as it does a large adsorbed molecule, far too high. The methods' agreement is therefore also counted without it."], "members": [{"member": "Ge₂H₆(g) → GeH₃* + GeH₃*", "r²SCAN+rVV10": 0.62, "HSE06-D3(BJ)": 0.61, "rev-vdW-DF2": 0.65, "RPBE": 0.83}, {"member": "SiHCl₃(g) → SiHCl₂* + Cl*", "r²SCAN+rVV10": 0.4, "HSE06-D3(BJ)": 0.4, "rev-vdW-DF2": 0.44, "RPBE": 0.58}, {"member": "SiH₂Cl₂(g) → SiH₂Cl* + Cl*", "note": "A path with no barrier was found."}, {"member": "Si₂H₆(g) → SiH₃* + SiH₃*", "note": "Its value was withheld."}], "agreement": {"margin": 0.03, "all methods but RPBE": {"on_each_member's_sign": {"agree": 2, "disagree": 0}, "on_each_pair's_order": {"agree": 1, "disagree": 0}}, "all methods": {"on_each_member's_sign": {"agree": 2, "disagree": 0}, "on_each_pair's_order": {"agree": 1, "disagree": 0}}, "HSE06-D3(BJ) against r²SCAN+rVV10": {"on_each_member's_sign": {"agree": 2, "disagree": 0}, "on_each_pair's_order": {"agree": 1, "disagree": 0}, "mean_difference": -0.005, "mean_absolute_difference_as_percent_of_the_mean_size": 1.0, "mean_absolute_difference_in_changes_between_members_as_percent_of_their_mean_size": 4.5}, "rev-vdW-DF2 against r²SCAN+rVV10": {"on_each_member's_sign": {"agree": 2, "disagree": 0}, "on_each_pair's_order": {"agree": 1, "disagree": 0}, "mean_difference": 0.035, "mean_absolute_difference_as_percent_of_the_mean_size": 6.9, "mean_absolute_difference_in_changes_between_members_as_percent_of_their_mean_size": 4.5}, "RPBE against r²SCAN+rVV10": {"on_each_member's_sign": {"agree": 2, "disagree": 0}, "on_each_pair's_order": {"agree": 1, "disagree": 0}, "mean_difference": 0.195, "mean_absolute_difference_as_percent_of_the_mean_size": 38.2, "mean_absolute_difference_in_changes_between_members_as_percent_of_their_mean_size": 13.6}}}, {"quantity": "the largest rise on the whole way from the reactants to the products, any desorption included, in eV", "methods_and_checks": ["Plane-wave PAW DFT on slabs in the DFT code, with no zero-point terms. A learned potential proposed the structures, r²SCAN+rVV10 converged them, and any other method is a single point on those. This sort of step missed our check against measurements. Against 3 measured activation energies of hydrides' and HCl's sticking on Si(001) and Ge(001), with zero-point terms added and the lowest of our mechanisms for each, r²SCAN+rVV10 was off by 0.33 eV on average (98% of their mean size), and too low in each. On the same structures the error was 0.26 eV (77%) in HSE06-D3(BJ), 0.21 eV (62%) in rev-vdW-DF2, 0.19 eV (57%) in RPBE. An apparent activation energy of sticking is only a rough measure of the saddle's energy from the gas. RPBE has no dispersion term, so can put a state that dispersion binds, as it does a large adsorbed molecule, far too high. The methods' agreement is therefore also counted without it."], "members": [{"member": "Ge₂H₆(g) → GeH₃* + GeH₃*", "r²SCAN+rVV10": 0.62, "HSE06-D3(BJ)": 0.61, "rev-vdW-DF2": 0.65, "RPBE": 1.04}, {"member": "SiHCl₃(g) → SiHCl₂* + Cl*", "r²SCAN+rVV10": 0.4, "HSE06-D3(BJ)": 0.4, "rev-vdW-DF2": 0.44, "RPBE": 0.76}, {"member": "SiH₂Cl₂(g) → SiH₂Cl* + Cl*", "note": "A path with no barrier was found. The rise from the adsorbed complex is unknown."}, {"member": "Si₂H₆(g) → SiH₃* + SiH₃*", "note": "Its value was withheld."}], "agreement": {"margin": 0.03, "all methods but RPBE": {"on_each_member's_sign": {"agree": 2, "disagree": 0}, "on_each_pair's_order": {"agree": 1, "disagree": 0}}, "all methods": {"on_each_member's_sign": {"agree": 2, "disagree": 0}, "on_each_pair's_order": {"agree": 1, "disagree": 0}}, "HSE06-D3(BJ) against r²SCAN+rVV10": {"on_each_member's_sign": {"agree": 2, "disagree": 0}, "on_each_pair's_order": {"agree": 1, "disagree": 0}, "mean_difference": -0.005, "mean_absolute_difference_as_percent_of_the_mean_size": 1.0, "mean_absolute_difference_in_changes_between_members_as_percent_of_their_mean_size": 4.5}, "rev-vdW-DF2 against r²SCAN+rVV10": {"on_each_member's_sign": {"agree": 2, "disagree": 0}, "on_each_pair's_order": {"agree": 1, "disagree": 0}, "mean_difference": 0.035, "mean_absolute_difference_as_percent_of_the_mean_size": 6.9, "mean_absolute_difference_in_changes_between_members_as_percent_of_their_mean_size": 4.5}, "RPBE against r²SCAN+rVV10": {"on_each_member's_sign": {"agree": 2, "disagree": 0}, "on_each_pair's_order": {"agree": 1, "disagree": 0}, "mean_difference": 0.39, "mean_absolute_difference_as_percent_of_the_mean_size": 76.5, "mean_absolute_difference_in_changes_between_members_as_percent_of_their_mean_size": 27.3}}}, {"quantity": "the saddle's energy from the gas, in eV", "methods_and_checks": ["Plane-wave PAW DFT on slabs in the DFT code, with no zero-point terms. A learned potential proposed the structures, r²SCAN+rVV10 converged them, and any other method is a single point on those. This sort of step missed our check against measurements. Against 3 measured activation energies of hydrides' and HCl's sticking on Si(001) and Ge(001), with zero-point terms added and the lowest of our mechanisms for each, r²SCAN+rVV10 was off by 0.33 eV on average (98% of their mean size), and too low in each. On the same structures the error was 0.26 eV (77%) in HSE06-D3(BJ), 0.21 eV (62%) in rev-vdW-DF2, 0.19 eV (57%) in RPBE. An apparent activation energy of sticking is only a rough measure of the saddle's energy from the gas. RPBE has no dispersion term, so can put a state that dispersion binds, as it does a large adsorbed molecule, far too high. The methods' agreement is therefore also counted without it."], "members": [{"member": "Ge₂H₆(g) → GeH₃* + GeH₃*", "r²SCAN+rVV10": 0.01, "HSE06-D3(BJ)": -0.19, "rev-vdW-DF2": 0.16, "RPBE": 1.04}, {"member": "SiHCl₃(g) → SiHCl₂* + Cl*", "r²SCAN+rVV10": 0.0, "HSE06-D3(BJ)": -0.15, "rev-vdW-DF2": 0.09, "RPBE": 0.76}, {"member": "SiH₂Cl₂(g) → SiH₂Cl* + Cl*", "note": "A path with no barrier was found."}, {"member": "Si₂H₆(g) → SiH₃* + SiH₃*", "note": "Its value was withheld."}], "agreement": {"margin": 0.03, "all methods but RPBE": {"on_each_member's_sign": {"agree": 0, "disagree": 2}, "on_each_pair's_order": {"agree": 0, "disagree": 1}}, "all methods": {"on_each_member's_sign": {"agree": 0, "disagree": 2}, "on_each_pair's_order": {"agree": 0, "disagree": 1}}, "HSE06-D3(BJ) against r²SCAN+rVV10": {"on_each_member's_sign": {"agree": 0, "disagree": 0, "too_close_to_tell": 2}, "on_each_pair's_order": {"agree": 0, "disagree": 0, "too_close_to_tell": 1}, "mean_difference": -0.175, "mean_absolute_difference_as_percent_of_the_mean_size": null, "mean_absolute_difference_in_changes_between_members_as_percent_of_their_mean_size": null}, "rev-vdW-DF2 against r²SCAN+rVV10": {"on_each_member's_sign": {"agree": 0, "disagree": 0, "too_close_to_tell": 2}, "on_each_pair's_order": {"agree": 0, "disagree": 0, "too_close_to_tell": 1}, "mean_difference": 0.12, "mean_absolute_difference_as_percent_of_the_mean_size": null, "mean_absolute_difference_in_changes_between_members_as_percent_of_their_mean_size": null}, "RPBE against r²SCAN+rVV10": {"on_each_member's_sign": {"agree": 0, "disagree": 0, "too_close_to_tell": 2}, "on_each_pair's_order": {"agree": 0, "disagree": 0, "too_close_to_tell": 1}, "mean_difference": 0.895, "mean_absolute_difference_as_percent_of_the_mean_size": null, "mean_absolute_difference_in_changes_between_members_as_percent_of_their_mean_size": null}}}, {"quantity": "the adsorption energy, in eV", "methods_and_checks": ["Plane-wave PAW DFT on slabs in the DFT code, with no zero-point terms. A learned potential proposed the structures, r²SCAN+rVV10 converged them, and any other method is a single point on those. This sort of step missed our check against measurements. Against 3 measured activation energies of hydrides' and HCl's sticking on Si(001) and Ge(001), with zero-point terms added and the lowest of our mechanisms for each, r²SCAN+rVV10 was off by 0.33 eV on average (98% of their mean size), and too low in each. On the same structures the error was 0.26 eV (77%) in HSE06-D3(BJ), 0.21 eV (62%) in rev-vdW-DF2, 0.19 eV (57%) in RPBE. An apparent activation energy of sticking is only a rough measure of the saddle's energy from the gas. RPBE has no dispersion term, so can put a state that dispersion binds, as it does a large adsorbed molecule, far too high. The methods' agreement is therefore also counted without it."], "members": [{"member": "Ge₂H₆(g) → GeH₃* + GeH₃*", "r²SCAN+rVV10": -0.61, "HSE06-D3(BJ)": -0.8, "rev-vdW-DF2": -0.49, "RPBE": 0.21}, {"member": "SiHCl₃(g) → SiHCl₂* + Cl*", "r²SCAN+rVV10": -0.4, "HSE06-D3(BJ)": -0.55, "rev-vdW-DF2": -0.35, "RPBE": 0.18}, {"member": "SiH₂Cl₂(g) → SiH₂Cl* + Cl*", "r²SCAN+rVV10": -0.47, "HSE06-D3(BJ)": -0.65, "rev-vdW-DF2": -0.37, "RPBE": 0.38}, {"member": "Si₂H₆(g) → SiH₃* + SiH₃*", "note": "Its own record lists a doubt.", "r²SCAN+rVV10": -0.54, "HSE06-D3(BJ)": -0.73, "rev-vdW-DF2": -0.45, "RPBE": 0.23}], "agreement": {"margin": 0.03, "all methods but RPBE": {"on_each_member's_sign": {"agree": 4, "disagree": 0}, "on_each_pair's_order": {"agree": 5, "disagree": 0, "too_close_to_tell": 1}}, "all methods": {"on_each_member's_sign": {"agree": 0, "disagree": 4}, "on_each_pair's_order": {"agree": 2, "disagree": 2, "too_close_to_tell": 2}}, "HSE06-D3(BJ) against r²SCAN+rVV10": {"on_each_member's_sign": {"agree": 4, "disagree": 0}, "on_each_pair's_order": {"agree": 6, "disagree": 0}, "mean_difference": -0.178, "mean_absolute_difference_as_percent_of_the_mean_size": 35.1, "mean_absolute_difference_in_changes_between_members_as_percent_of_their_mean_size": 18.6}, "rev-vdW-DF2 against r²SCAN+rVV10": {"on_each_member's_sign": {"agree": 4, "disagree": 0}, "on_each_pair's_order": {"agree": 5, "disagree": 0, "too_close_to_tell": 1}, "mean_difference": 0.09, "mean_absolute_difference_as_percent_of_the_mean_size": 17.8, "mean_absolute_difference_in_changes_between_members_as_percent_of_their_mean_size": 31.4}, "RPBE against r²SCAN+rVV10": {"on_each_member's_sign": {"agree": 0, "disagree": 4}, "on_each_pair's_order": {"agree": 2, "disagree": 2, "too_close_to_tell": 2}, "mean_difference": 0.755, "mean_absolute_difference_as_percent_of_the_mean_size": 149.5, "mean_absolute_difference_in_changes_between_members_as_percent_of_their_mean_size": 122.9}}}, {"quantity": "the reaction energy, in eV", "methods_and_checks": ["Plane-wave PAW DFT on slabs in the DFT code, with no zero-point terms. A learned potential proposed the structures, r²SCAN+rVV10 converged them, and any other method is a single point on those. This sort of step missed our check against measurements. Against 3 measured activation energies of hydrides' and HCl's sticking on Si(001) and Ge(001), with zero-point terms added and the lowest of our mechanisms for each, r²SCAN+rVV10 was off by 0.33 eV on average (98% of their mean size), and too low in each. On the same structures the error was 0.26 eV (77%) in HSE06-D3(BJ), 0.21 eV (62%) in rev-vdW-DF2, 0.19 eV (57%) in RPBE. An apparent activation energy of sticking is only a rough measure of the saddle's energy from the gas. RPBE has no dispersion term, so can put a state that dispersion binds, as it does a large adsorbed molecule, far too high. The methods' agreement is therefore also counted without it."], "members": [{"member": "Ge₂H₆(g) → GeH₃* + GeH₃*", "r²SCAN+rVV10": -1.95, "HSE06-D3(BJ)": -2.14, "rev-vdW-DF2": -1.58, "RPBE": -0.97}, {"member": "SiHCl₃(g) → SiHCl₂* + Cl*", "r²SCAN+rVV10": -1.61, "HSE06-D3(BJ)": -1.84, "rev-vdW-DF2": -1.33, "RPBE": -0.58}, {"member": "SiH₂Cl₂(g) → SiH₂Cl* + Cl*", "r²SCAN+rVV10": -1.52, "HSE06-D3(BJ)": -1.7, "rev-vdW-DF2": -1.22, "RPBE": -0.59}, {"member": "Si₂H₆(g) → SiH₃* + SiH₃*", "note": "Its own record lists a doubt.", "r²SCAN+rVV10": -1.94, "HSE06-D3(BJ)": -2.11, "rev-vdW-DF2": -1.57, "RPBE": -0.97}], "agreement": {"margin": 0.03, "all methods but RPBE": {"on_each_member's_sign": {"agree": 4, "disagree": 0}, "on_each_pair's_order": {"agree": 5, "disagree": 0, "too_close_to_tell": 1}}, "all methods": {"on_each_member's_sign": {"agree": 4, "disagree": 0}, "on_each_pair's_order": {"agree": 4, "disagree": 0, "too_close_to_tell": 2}}, "HSE06-D3(BJ) against r²SCAN+rVV10": {"on_each_member's_sign": {"agree": 4, "disagree": 0}, "on_each_pair's_order": {"agree": 5, "disagree": 0, "too_close_to_tell": 1}, "mean_difference": -0.193, "mean_absolute_difference_as_percent_of_the_mean_size": 11.0, "mean_absolute_difference_in_changes_between_members_as_percent_of_their_mean_size": 11.7}, "rev-vdW-DF2 against r²SCAN+rVV10": {"on_each_member's_sign": {"agree": 4, "disagree": 0}, "on_each_pair's_order": {"agree": 5, "disagree": 0, "too_close_to_tell": 1}, "mean_difference": 0.33, "mean_absolute_difference_as_percent_of_the_mean_size": 18.8, "mean_absolute_difference_in_changes_between_members_as_percent_of_their_mean_size": 21.0}, "RPBE against r²SCAN+rVV10": {"on_each_member's_sign": {"agree": 4, "disagree": 0}, "on_each_pair's_order": {"agree": 4, "disagree": 0, "too_close_to_tell": 2}, "mean_difference": 0.978, "mean_absolute_difference_as_percent_of_the_mean_size": 55.7, "mean_absolute_difference_in_changes_between_members_as_percent_of_their_mean_size": 19.1}}}]}